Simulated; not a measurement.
{"formula": "La3Ir2Al4", "space_group": "C2/m", "property": "electric field gradients and quadrupole couplings", "method": {"name": "r²SCAN", "program": "dft", "known_error": "These runs use's own PAW data, which differ from the ground state's."}, "notes": ["The gradients are for atoms at rest. Vzz is the tensor's principal value of largest size. A coupling is the size of eQVzz/h, for the isotope's tabulated quadrupole moment Q (Stone, IAEA, INDC(NDS)-0833, 2021). A site's number counts its element's sites in the structure's order.", "Spin–orbit coupling is left out, which can move the gradients at and beside Ir. In our tests it moved some heavy elements' by next to nothing, and Bi's in Bi₂Se₃ by over half."], "caution": "Some of these results are doubtful; see the notes after them.", "values": {"sites": {"La1": {"Vzz_1e21_V_per_m2": 10.5, "asymmetry": 0.35, "isotope": "139La", "quadrupole_coupling_size_MHz": 52.2, "highest_NQR_line_MHz": 11.0}, "La2": {"Vzz_1e21_V_per_m2": 3.86, "asymmetry": 0.51, "isotope": "139La", "quadrupole_coupling_size_MHz": 19.2, "highest_NQR_line_MHz": 4.0}, "Ir": {"Vzz_1e21_V_per_m2": 11.1, "asymmetry": 0.72, "Vzz_axis": "at 87° to its shortest bond (to Al)", "isotope": "191Ir", "quadrupole_coupling_size_MHz": 220, "highest_NQR_line_MHz": 119}, "Al1": {"Vzz_1e21_V_per_m2": 2.73, "asymmetry": 0.98, "isotope": "27Al", "quadrupole_coupling_size_MHz": 9.67, "highest_NQR_line_MHz": 2.57}, "Al2": {"Vzz_1e21_V_per_m2": -2.24, "asymmetry": 0.51, "isotope": "27Al", "quadrupole_coupling_size_MHz": 7.94, "highest_NQR_line_MHz": 2.27}}}, "structure": {"cell": {"a": 10.761, "b": 4.611, "c": 8.437, "beta": 100.27}, "sites": [["La", "2a", 0, 0, 0], ["La", "4i", 0.394, 0, 0.2975], ["Ir", "4i", 0.3099, 0, 0.6266], ["Al", "4i", 0.1134, 0, 0.4164], ["Al", "4i", 0.2828, 0, 0.9101]], "relaxed_in": "r²SCAN", "starting_structure": "a calculated one from the Alexandria database"}, "ground_state": {"method": "r²SCAN", "program": "dft", "energy_above_hull_meV_per_atom": 86, "magnetic_order": "none"}, "notes_on_the_results": {"notes": ["By Löwdin's projections in the DFT code, Ir's d orbitals hold 8.14 electrons, and dxy + dx²−y² − (dxz + dyz)/2 − dz² is −0.02, with z along the axis of Vzz. These counts move charge from anions to cations, so they compare only between sites with like neighbours, and to about 0.03 electron. A positive imbalance makes Vzz more positive, but uneven p orbitals, which aren't counted, often outweigh it.", "The gradient at Ir is less sure than the known error says.", "At La1, La2, Al1 and Al2, a coarser mesh of k-points may change the gradient by up to a quarter, or by 0.04 × 10²¹ V/m² where it is small.", "Where the asymmetry is near 1, Vzz's sign and axis say little."]}, "run_times": {"this_property": ["r²SCAN single point with electric field gradients (9 atoms, 1,920 k-points): 2.8 min on 4 vCPUs (Intel Xeon).", "r²SCAN single point with electric field gradients on a coarser k-mesh as a check (9 atoms, 960 k-points): 55 s on 4 vCPUs (Intel Xeon).", "r²SCAN single point (9 atoms, 450 k-points): 18 s on 16 vCPUs (Intel Xeon).", "Together these used 20 vCPU-minutes."]}}